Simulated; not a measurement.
{"material": "amorphous Sn₆₆Zn₃₄ oxide", "family": "amorphous oxide semiconductors", "design": {"base": "Sn", "second": "Zn", "second_percent": 34, "third": null, "third_percent": 0, "fourth": null, "fourth_percent": 0}, "nominal_atomic_percent": {"O": 62.41, "Sn": 24.81, "Zn": 12.78}, "method": "One cell of this glass, which learned potentials quenched from the melt and DFT then relaxed. One cell's values scatter about the glass's. Springs kept the hot anions from pairing. So fast a quench leaves more disorder than a real glass has, and the composition may really crystallise or unmix. VASP then calculated the cells in r²SCAN+rVV10 at one k-point, without spin. A cell counts as relaxed if no force is over 0.15 eV/Å. A learned potential proposes how the ions follow a strain or a field, and directions in which it slides are pinned. That can leave one cell's modulus a fifth too high. The moduli are Voigt's averages, an upper bound. Neighbours are counted within 1.32 times the cation's usual distance to its three nearest anions, and their means are over the cations. The mean bond length averages each kind of bond's median. The formation energy is from the elements' crystals and molecules, whose runs had their own cutoff and k-meshes, with no correction. The electrons' responses are plain r²SCAN's. ε∞ is from our DFT code, by perturbation theory on a 3×3×3 mesh, with the cells as VASP had relaxed them. The ions' part of κ is VASP's, with Born charges from a finite field at one k-point. The spectrum is VASP's, of independent electrons on a 3×3×3 mesh, with the empty bands raised by HSE06's shift. Tauc's line is fitted where α is 30,000 to 200,000 per cm, and no gap is given where it ends well below the cells' lowest transitions. The index is at 633 nm, from our DFT code's ε∞, with that spectrum's dispersion.", "check_against_measurements": {"summary": "Against measurements on dense films and bulk glasses of oxides and oxynitrides, this method's mean error, and its root-mean-square error in a change, were: density 1% low and 5% (45 cases); Young's modulus 18% low and 21% (29 cases); index 1% high and 3% (34 cases); dielectric constant κ 3% low and 37% (76 cases); Tauc gap 13% low and 23% (31 cases, and 1 with no value). Over amorphous materials of all sorts, they were 1% high and 2% for 50 bond lengths, and 1% high and 13% for 53 coordination numbers. No formation energy or thermal conductivity was compared. Those cases had ε∞ from VASP's finite field at one k-point, so the index and κ with our DFT code's ε∞ haven't been compared with measurements.", "properties": {"density": {"bar": "met", "least_change_taken_as_resolved": "12%"}, "Young's modulus": {"bar": "missed, with an error in a change of 21% (23% among films), against a bar of 11% and 64% for predicting no change", "least_change_taken_as_resolved": "26%"}, "refractive index": {"bar": "missed, with an error in a change of 4.1% among films, against a bar of 3.5% and 19% for predicting no change", "least_change_taken_as_resolved": "7%"}, "dielectric constant κ": {"bar": "missed, with an error in a change of 37% (45% among films), against a bar of 15% and 90% for predicting no change", "least_change_taken_as_resolved": "57%"}, "mean bond length": {"bar": "missed, with an error in a change of 2.7% among films, against a bar of 2% and 22% for predicting no change", "least_change_taken_as_resolved": "4%"}, "mean coordination number": {"bar": "missed, with an error in a change of 13% (15% among films), against a bar of 10% and 69% for predicting no change", "least_change_taken_as_resolved": "17%"}}}, "atoms_in_the_cell": {"O": 63, "Sn": 25, "Zn": 13}, "density_g_per_cm3": 6.432, "youngs_modulus_gpa": 125.905, "mean_coordination": 5.289, "mean_bond_length_angstrom": 2.044, "formation_energy_ev_per_atom": -1.713, "static_dielectric_constant": 15.264, "refractive_index": 2.155, "bulk_modulus_gpa": 119.632, "shear_modulus_gpa": 47.526, "electronic_dielectric_constant": 4.385, "hse06_gap_between_levels_at_gamma_ev": 2.24, "failures": [], "structure_from_the_learned_potential": {"cubic_cell_side_angstrom": 10.768, "positions_angstrom": {"O": [[1.865, 2.717, 7.891], [8.729, 1.278, 2.703], [4.087, 8.851, 3.29], [1.014, 4.895, 2.301], [6.863, 6.055, 7.533], [7.303, 2.892, 5.218], [4.258, 8.938, 10.439], [9.718, 6.993, 2.191], [7.413, 8.68, 8.885], [3.469, 5.336, 6.883], [4.602, 2.531, 9.312], [5.979, 6.018, 10.491], [4.385, 2.809, 6.604], [9.43, 8.741, 5.502], [4.162, 3.876, 1.179], [3.185, 5.236, 9.681], [4.693, 7.575, 8.257], [0.678, 6.28, 0.317], [8.126, 6.251, 5.0], [6.286, 10.744, 2.562], [10.246, 0.66, 10.493], [7.333, 0.328, 10.294], [10.324, 10.133, 2.174], [6.022, 7.297, 3.171], [0.937, 10.503, 8.386], [1.86, 9.167, 0.533], [3.418, 6.605, 1.185], [6.362, 2.804, 2.425], [5.159, 0.234, 4.843], [5.621, 5.157, 5.373], [9.764, 3.221, 0.71], [4.086, 10.322, 8.189], [7.109, 3.029, 10.622], [0.788, 2.179, 2.91], [0.772, 6.039, 5.419], [9.961, 8.487, 10.435], [7.984, 8.87, 3.26], [7.919, 0.089, 5.229], [10.186, 2.852, 8.709], [7.606, 3.13, 7.864], [1.917, 7.726, 8.822], [2.695, 0.253, 5.897], [7.655, 5.336, 1.766], [2.403, 0.714, 10.211], [4.192, 0.882, 1.457], [0.88, 5.494, 7.984], [9.74, 7.651, 7.821], [2.384, 10.701, 3.271], [0.231, 0.06, 4.929], [1.571, 3.383, 5.305], [3.573, 7.659, 5.659], [3.577, 2.504, 3.943], [1.289, 8.546, 6.156], [9.393, 4.941, 6.738], [6.269, 8.53, 5.835], [9.971, 2.306, 5.991], [9.047, 10.671, 7.712], [3.287, 5.428, 3.803], [1.365, 8.062, 3.201], [1.762, 3.078, 0.102], [9.076, 5.629, 10.028], [6.403, 0.739, 7.459], [9.394, 4.42, 3.323]], "Sn": [[2.47, 9.196, 4.621], [4.21, 6.915, 10.091], [6.046, 9.278, 3.932], [8.862, 10.007, 9.616], [5.055, 1.43, 3.191], [7.416, 4.56, 6.321], [10.701, 6.781, 9.297], [9.827, 5.092, 1.382], [4.505, 0.817, 6.689], [0.864, 1.607, 9.247], [3.567, 2.171, 0.15], [9.788, 6.831, 6.002], [7.913, 6.828, 3.121], [8.183, 1.566, 6.587], [3.774, 4.126, 5.204], [0.315, 8.395, 1.462], [6.122, 4.348, 0.919], [5.287, 6.867, 6.49], [0.248, 3.695, 7.038], [2.515, 9.628, 9.36], [10.358, 1.446, 1.553], [2.325, 4.951, 0.746], [9.326, 10.234, 3.964], [1.752, 1.397, 4.496], [2.11, 6.85, 6.924]], "Zn": [[8.09, 3.027, 3.468], [5.621, 9.414, 8.977], [7.854, 9.289, 6.716], [7.269, 1.109, 1.267], [8.717, 3.625, 9.636], [6.431, 1.901, 9.101], [0.297, 3.828, 3.894], [3.322, 9.838, 1.662], [1.534, 6.229, 3.646], [4.208, 6.861, 2.941], [0.059, 9.977, 6.732], [7.477, 6.684, 9.286], [3.484, 3.813, 8.271]]}}, "structure_relaxed_by_dft": {"cubic_cell_side_angstrom": 10.76, "positions_angstrom": {"O": [[1.864, 2.705, 7.887], [8.721, 1.279, 2.695], [4.09, 8.843, 3.287], [1.006, 4.891, 2.305], [6.863, 6.049, 7.527], [7.292, 2.885, 5.219], [4.269, 8.928, 10.449], [9.716, 6.994, 2.194], [7.423, 8.668, 8.871], [3.466, 5.336, 6.873], [4.598, 2.525, 9.307], [5.967, 5.996, 10.479], [4.393, 2.81, 6.601], [9.419, 8.731, 5.484], [4.148, 3.873, 1.185], [3.171, 5.228, 9.671], [4.713, 7.57, 8.258], [0.684, 6.28, 0.319], [8.121, 6.235, 4.987], [6.277, 10.74, 2.548], [10.224, 0.661, 10.483], [7.319, 0.314, 10.275], [10.331, 10.133, 2.171], [6.022, 7.29, 3.179], [0.928, 10.479, 8.385], [1.86, 9.164, 0.53], [3.412, 6.602, 1.184], [6.339, 2.829, 2.452], [5.157, 0.235, 4.847], [5.62, 5.147, 5.363], [9.753, 3.222, 0.707], [4.082, 10.309, 8.191], [7.099, 3.012, 10.637], [0.79, 2.182, 2.909], [0.766, 6.029, 5.41], [9.957, 8.48, 10.425], [7.98, 8.873, 3.24], [7.911, 0.094, 5.213], [10.168, 2.836, 8.695], [7.589, 3.127, 7.863], [1.928, 7.715, 8.816], [2.693, 0.255, 5.904], [7.649, 5.356, 1.748], [2.403, 0.713, 10.198], [4.188, 0.885, 1.452], [0.876, 5.489, 7.978], [9.759, 7.657, 7.807], [2.414, 10.711, 3.274], [0.234, 0.059, 4.925], [1.57, 3.385, 5.309], [3.576, 7.664, 5.661], [3.571, 2.504, 3.949], [1.288, 8.542, 6.139], [9.383, 4.94, 6.744], [6.269, 8.519, 5.823], [9.961, 2.312, 5.979], [9.049, 10.674, 7.702], [3.286, 5.425, 3.795], [1.365, 8.069, 3.202], [1.741, 3.07, 0.111], [9.073, 5.621, 10.019], [6.402, 0.719, 7.454], [9.377, 4.412, 3.318]], "Sn": [[2.477, 9.197, 4.614], [4.202, 6.905, 10.081], [6.045, 9.281, 3.927], [8.861, 9.996, 9.603], [5.044, 1.428, 3.192], [7.411, 4.554, 6.318], [10.694, 6.772, 9.293], [9.814, 5.091, 1.383], [4.501, 0.816, 6.695], [0.857, 1.592, 9.233], [3.553, 2.172, 0.15], [9.775, 6.824, 5.992], [7.912, 6.833, 3.117], [8.176, 1.562, 6.582], [3.772, 4.125, 5.197], [0.317, 8.394, 1.46], [6.113, 4.342, 0.935], [5.287, 6.863, 6.483], [0.246, 3.692, 7.036], [2.518, 9.617, 9.358], [10.355, 1.454, 1.549], [2.319, 4.946, 0.751], [9.322, 10.229, 3.954], [1.75, 1.4, 4.5], [2.103, 6.848, 6.915]], "Zn": [[8.08, 3.013, 3.472], [5.633, 9.417, 8.987], [7.837, 9.286, 6.72], [7.26, 1.115, 1.25], [8.703, 3.617, 9.631], [6.428, 1.902, 9.092], [0.289, 3.833, 3.906], [3.346, 9.814, 1.647], [1.533, 6.232, 3.639], [4.21, 6.856, 2.931], [0.052, 9.956, 6.728], [7.466, 6.673, 9.285], [3.484, 3.813, 8.26]]}}, "run_times": ["melt and quench on the learned potential PET-MAD-S 1.6 (101 atoms): 5,783 s on 16 vCPUs (AMD EPYC).", "r²SCAN response to a field in our DFT code, 4 runs (101 atoms): 28 to 29 s each on one H100."]}